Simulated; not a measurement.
{"formula": "Ca2IrZn3", "space_group": "R-3m", "property": "electric field gradients and quadrupole couplings", "method": {"name": "r²SCAN", "program": "dft", "known_error": "These runs use's own PAW data, which differ from the ground state's."}, "notes": ["The gradients are for atoms at rest. Vzz is the tensor's principal value of largest size. A coupling is the size of eQVzz/h, for the isotope's tabulated quadrupole moment Q (Stone, IAEA, INDC(NDS)-0833, 2021).", "Spin–orbit coupling is left out, which can move the gradients at and beside Ir. In our tests it moved some heavy elements' by next to nothing, and Bi's in Bi₂Se₃ by over half."], "caution": "Some of these results are doubtful; see the notes after them.", "structure": {"cell": {"a": 5.397, "c": 13.117}, "sites": [["Ca", "6c", 0, 0, 0.3714], ["Ir", "3a", 0, 0, 0], ["Zn", "9d", 0.5, 0, 0.5]], "relaxed_in": "r²SCAN", "starting_structure": "a calculated one, made by putting other elements into a structure from the Materials Project or the Crystallography Open Database and relaxing it with the learned potential PET-OMat"}, "values": {"sites": {"Ca": {"Vzz_1e21_V_per_m2": 2.16, "asymmetry": 0.0, "isotope": "43Ca", "quadrupole_coupling_size_MHz": 2.13, "highest_NQR_line_MHz": 0.457}, "Ir": {"Vzz_1e21_V_per_m2": -2.41, "asymmetry": 0.0, "Vzz_axis": "along c", "isotope": "191Ir", "quadrupole_coupling_size_MHz": 47.6, "highest_NQR_line_MHz": 23.8}, "Zn": {"Vzz_1e21_V_per_m2": -7.75, "asymmetry": 0.06, "isotope": "67Zn", "quadrupole_coupling_size_MHz": 22.9, "highest_NQR_line_MHz": 6.85}}}, "ground_state": {"method": "r²SCAN", "program": "dft", "energy_above_hull_meV_per_atom": 27, "magnetic_order": "none"}, "notes_on_the_results": {"notes": ["At Ir, a coarser mesh of k-points changes the gradient by 8%.", "By Löwdin's projections in the DFT code, Ir's d orbitals hold 8.40 electrons, and dxy + dx²−y² − (dxz + dyz)/2 − dz² is +0.10, with z along the axis of Vzz. These counts move charge from anions to cations, so they compare only between sites with like neighbours, and to about 0.03 electron. A positive imbalance makes Vzz more positive, but uneven p orbitals, which aren't counted, often outweigh it.", "The gradient at Ir is less sure than the known error says.", "At Ca and Zn, a coarser mesh of k-points may change the gradient by up to a quarter, or by 0.04 × 10²¹ V/m² where it is small.", "The remaining notes are on the crystal's structure and ground state.", "The crystal lies 27 meV per atom above another structure of this formula, one from Alexandria in space group P6_3/mmc."]}, "run_times": {"this_property": ["r²SCAN single point with electric field gradients (6 atoms, 15×15×15 k-mesh): 31 s on 4 vCPUs (Intel Xeon).", "r²SCAN single point with electric field gradients on a coarser k-mesh as a check (6 atoms, 12×12×12 k-mesh): 21 s on 4 vCPUs (Intel Xeon).", "r²SCAN single point (6 atoms, 9×9×9 k-mesh): 13 s on 4 vCPUs (AMD EPYC).", "Together these used 4.3 vCPU-minutes."]}}